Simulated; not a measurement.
{"step": "N2* → 2 N*", "covered_by": "Si*, 18 in the cell, or 16.1 a nm²", "face": "CoSi₂(111)", "about": "Part of a network of reactions for the thermal atomic layer deposition of CoSi2 on itself. The slab was cut from the crystal at rev-vdW-DF2's lattice (a = 5.349 Å), and is 10.7 Å thick, with its lowest 50% of atoms held and Si outermost. In rev-vdW-DF2 it had the lowest surface energy of 18 endings of 9 low-index faces that aren't polar, each in its smallest cell, at chemical potentials midway between those of the film's equilibria with its two neighbouring solids. In rev-vdW-DF2's tests of this slab with Cl, CO and an adatom, a finer k-mesh than the energies' moved an energy of adsorption by up to 0.02 eV (1.6%), a wider cell (where the site was the same) by 0.01 eV (1.2%), and more held layers by 0.09 eV (7.5%), where the percentages are of those energies' mean size.", "method": "Plane-wave PAW DFT in our DFT code. rev-vdW-DF2 made the structures and vibrations, from starts that learned potentials proposed, and r²SCAN+rVV10, optB88-vdW and RPBE are single points on those structures. optB88-vdW is close kin to rev-vdW-DF2, so their agreement shows little. RPBE has no dispersion, so it binds large fragments too weakly, to the slab and to each other. A star marks what is adsorbed. Energies are electronic, with no zero-point energy unless they say so. PET-MAD ran with D3 dispersion. The slab is Co36Si72, with its lowest 54 atoms held, in a cell of 1.12 nm² by 27.5 Å, with a dipole correction. Its k-mesh is 2×2 shifted for structures and 3×3 shifted for energies, which are extrapolated from a Gaussian smearing of 0.2 eV. Each energy had a search for lower electronic states. rev-vdW-DF2's also tested for a magnet, and the other methods have spin only where it found one. In a bond or a structure the slab's atoms are marked (s) and the layer's (l), and z is from the slab's highest atom under the layer alone. Atoms count as bonded within 1.22 times the sum of their covalent radii plus 0.1 Å, and hollows of different stacking aren't told apart. Wavenumbers are with the slab held still, so by the reduced mass the stretch of a bond to one of its atoms is too low, by up to about half where that atom is much the lighter. The layer is held still too, so the stretch of a heavy atom's bond to one of its light atoms can be several times too low. The layer serves as the surface. Its atoms stay near their places in the lowest arrangement found in which all touch the slab, and none of the slab's moves by over about 1.8 Å. Each energy is taken against that layer alone. Whatever the equation names is added to the whole layer. Whether such a layer would form, or last at a process's temperature, isn't tested here. Each reactant and product is at its lowest found, in a cell of its own with the whole layer.", "the_layer_alone_in_rev-vdW-DF2": {"copies_by_their_bonds": {"Si to 1 Si": 9, "Si to 1 Co and 3 Si": 9}, "contacts_of_bonding_length_between_copies": {"Si–Si": 27}}, "search": "The learned potential PET-MAD began 18 scans and 40 guesses with the bonds half made, and refined the lowest. DFT tried 1 of its lowest paths, and a lower one may exist. Moves between sites are taken to be faster than the step.", "known_errors": ["Against 15 barriers of small molecules on Ru, Rh, Ir and NiAl, derived from measurements (three are those of functionals that match molecular beams, one of them RPBE), the mean absolute error was 0.41 eV (46% of the mean size) in rev-vdW-DF2, 0.50 (55%) in r²SCAN+rVV10, 0.35 (39%) in optB88-vdW and 0.16 (18%) in RPBE. On average rev-vdW-DF2 put the 7 from the gas 0.56 eV (77%) too low, the 5 splittings on the surface 0.29 eV (31%) too low and the 3 recombinations 0.28 eV (22%) too high. In rev-vdW-DF2, 29 differences between them of over 0.2 eV (0.87 on average) were 58% off, and 86% had the right sign. So rev-vdW-DF2 missed our pass mark (0.2 eV and 25%, with differences under 50% off and 85% right in sign). RPBE met it. Trends between faces are barely tested. No measured case had a halogen, a precursor or a large ligand, or was on Mo or a silicide.", "That check is of clean faces. Among spectators only two values were checked, water's binding among O on Ru and CO's barrier to burning among O on Rh (with 0.44 of a layer, against the measured 0.5), and the mean absolute error was 0.18 eV (20% of the mean size) in rev-vdW-DF2, 0.33 (37%) in r²SCAN+rVV10, 0.18 (21%) in optB88-vdW and 0.27 (30%) in RPBE. These are too few for a pass.", "A lower arrangement may exist. A fragment that is no step's reactant has seldom had such a start.", "Of 161 random states and tops on covered faces, a search twice as long from another seed found one lower by over 0.1 eV for 29 (18%), by 1.12 eV at most, and only a higher one for 25. It found one for 1 of the 2 that had none.", "In 14 random cases with no spin in the narrower cells, VASP's r²SCAN+rVV10 gave the saddles' heights over their two ends within 0.008 eV of this program's on average (1.0% of their mean size), and 0.04 eV at worst."], "outcome": "The top is a saddle that was converged on DFT's forces, with a negative curvature along its mode. DFT relaxations from its two sides gave the structures before and after it. Those could stop at 0.05 eV/Å, so either may be a shelf and no true minimum.", "top_above_the_reactants_eV": {"covered": {"rev-vdW-DF2": 1.58, "r²SCAN+rVV10": 1.7, "optB88-vdW": 1.54, "RPBE": 2.52, "range": "0.98 eV, 53% of their mean size (0.16 eV without RPBE)"}, "clean": {"rev-vdW-DF2": 2.15, "r²SCAN+rVV10": 2.14, "optB88-vdW": 2.13, "RPBE": 2.96}}, "top_above_the_free_molecule_eV": {"covered": {"rev-vdW-DF2": 1.5, "r²SCAN+rVV10": 1.61, "optB88-vdW": 1.43, "RPBE": 2.57, "range": "1.14 eV, 64% of their mean size (0.18 eV without RPBE)", "signs": "agree"}, "clean": {"rev-vdW-DF2": 2.05, "r²SCAN+rVV10": 2.04, "optB88-vdW": 2.0, "RPBE": 3.0}}, "top_above_the_products_eV": {"covered": {"rev-vdW-DF2": 1.25, "r²SCAN+rVV10": 1.27, "optB88-vdW": 1.28, "RPBE": 1.06, "range": "0.22 eV, 18% of their mean size (0.03 eV without RPBE)"}, "clean": {"rev-vdW-DF2": 1.26, "r²SCAN+rVV10": 1.5, "optB88-vdW": 1.24, "RPBE": 1.07}}, "reaction_energy_eV": {"covered": {"rev-vdW-DF2": 0.33, "r²SCAN+rVV10": 0.43, "optB88-vdW": 0.27, "RPBE": 1.46, "range": "1.19 eV, 191% of their mean size (0.16 eV without RPBE)", "signs": "agree"}, "clean": {"rev-vdW-DF2": 0.89, "r²SCAN+rVV10": 0.64, "optB88-vdW": 0.89, "RPBE": 1.88}}, "rise_of_the_top_from_the_clean_face_eV": {"rev-vdW-DF2": -0.55, "r²SCAN+rVV10": -0.42, "optB88-vdW": -0.57, "RPBE": -0.43, "range": "0.15 eV, 30% of their mean size (0.15 eV without RPBE)", "signs": "agree"}, "rates": {"about": "By transition-state theory, at kT/h over the highest in free energy of the top and the two sides, with no tunnelling, diffusion or count of equivalent paths. Where two fragments meet, a constant is per site, and is to be multiplied by both coverages. The adsorbate's atoms vibrate harmonically on a rigid slab, with imaginary modes and those under 50 cm⁻¹ raised to that, which understates the entropy of what is loosely bound. They leave out the layer's own vibrations and the entropy of its arrangements.", "°C": [200, 300, 400], "forward": {"rev-vdW-DF2_zero_point_change_to_the_top_eV": 0.0, "rev-vdW-DF2_prefactor_over_the_top_at_300_°C_per_s": "2.6e+09", "log10_rate_constant_per_s": {"rev-vdW-DF2": [-7.3, -4.5, -2.5], "r²SCAN+rVV10": [-8.6, -5.5, -3.4], "optB88-vdW": [-6.9, -4.2, -2.2], "RPBE": [-17.3, -12.8, -9.5], "range": [10.4, 8.6, 7.3], "range_without_RPBE": [1.7, 1.3, 1.2]}}, "backward": {"rev-vdW-DF2_zero_point_change_to_the_top_eV": -0.01, "rev-vdW-DF2_prefactor_over_the_top_at_300_°C_per_s": "1.1e+13", "log10_rate_constant_per_s": {"rev-vdW-DF2": [-0.2, 2.2, 3.8], "r²SCAN+rVV10": [-0.4, 2.0, 3.7], "optB88-vdW": [-0.5, 1.9, 3.6], "RPBE": [1.8, 3.8, 5.2], "range": [2.3, 1.9, 1.6], "range_without_RPBE": [0.3, 0.3, 0.2]}}, "from_the_gas": {"about": "Of an ideal gas that is trapped at every collision, and then either leaves or takes this step, on 15 sites a nm².", "collisions_per_site_and_s_at_10_Pa": [15000.0, 14000.0, 13000.0], "log10_chance_per_collision": {"rev-vdW-DF2": [-19.8, -16.9, -14.9], "r²SCAN+rVV10": [-21.0, -18.0, -15.8], "optB88-vdW": [-19.1, -16.4, -14.4], "RPBE": [-31.2, -26.4, -22.9], "range": [12.1, 10.0, 8.5], "range_without_RPBE": [1.9, 1.6, 1.4]}}}, "in_rev-vdW-DF2": {"apart": {"N2*": "no bond to the slab", "N*": "N to 4 Si"}, "along_the_path": {"before": {"eV_against_the_top_on_the_structures_mesh": -0.48, "parting_N1–N2_Å": 1.46, "bonded": "N to 3 Si; N to 2 Si"}, "top": {"eV_against_the_top_on_the_structures_mesh": 0.0, "parting_N1–N2_Å": 1.89, "bonded": "N to 3 Si; N to 2 Si"}, "after": {"eV_against_the_top_on_the_structures_mesh": -2.63, "parting_N1–N2_Å": 2.51, "bonded": "N to 4 Si; N to 3 Si"}}, "at_the_top": {"bonds_to_the_slab_Å": {"N1–Si(l)": [1.76, 1.88], "N1–Si(s)": [1.81], "N2–Si(l)": [1.72, 1.72]}, "bader_charge_e": -3.4, "bader_charges_e": {"N1": -1.84, "N2": -1.56}, "work_function_eV": {"the_layer_alone": 5.13, "with_it": 5.1}, "wavenumbers_cm-1": "408i 251 268 537 676 878", "structure_Å": "N1 0.00 0.00 1.68; N2 0.75 -1.44 2.65; Si(s) 0.56 -0.29 -0.01; Si(l) -1.57 0.79 1.54; Si(l) 1.09 0.15 3.20; Si(l) 0.61 -2.82 1.64"}}, "notes_on_the_results": {"doubts": ["N* moves an atom of the slab or the layer by 0.86 Å, so it doesn't simply lie on the face as that was cut.", "N* on the clean face moves an atom of the slab by 0.81 Å, so it doesn't simply lie on the face as that was cut.", "The top moves an atom of the slab or the layer by 0.89 Å, so it doesn't simply lie on the face as that was cut.", "The clean face's top moves an atom of the slab by 0.77 Å, so it doesn't simply lie on the face as that was cut."]}, "run_times": ["a search for a fragment's layers with the learned potential PET-MAD (134 atoms): 4,875 s on 16 vCPUs (AMD EPYC).", "anneals by molecular dynamics, and relaxations with a learned potential, and not DFT (126 atoms): 145 s on one shared H100.", "relaxations with a learned potential, and not DFT (126 atoms): 2 s on one shared H100.", "rev-vdW-DF2 relaxation of a slab in our DFT code, 3 runs (126 atoms): 55 to 87 s each on 16 vCPUs (AMD EPYC).", "rev-vdW-DF2 single point on a slab in our DFT code, with a search for lower electronic states, 3 runs (126 to 128 atoms): 25 to 1,055 s each on 16 vCPUs (AMD EPYC, Intel Xeon).", "a search for a fragment's poses with the learned potential PET-MAD (128 atoms): 357 s on 16 vCPUs (AMD EPYC).", "a search for a step's saddles with the learned potential PET-MAD (128 atoms): 1,549 s on 16 vCPUs (AMD EPYC).", "rev-vdW-DF2 search for a saddle and its ends in our DFT code, with the learned potential PET-MAD choosing the steps (128 atoms): 1,649 s on 16 vCPUs (Intel Xeon).", "r²SCAN+rVV10 single point on a slab in our DFT code, with a search for lower electronic states, 2 runs (126 to 128 atoms): 144 to 188 s each on 16 vCPUs (AMD EPYC).", "optB88-vdW single point on a slab in our DFT code, with a search for lower electronic states, 2 runs (126 to 128 atoms): 59 to 69 s each on 16 vCPUs (AMD EPYC).", "RPBE single point on a slab in our DFT code, with a search for lower electronic states, 2 runs (126 to 128 atoms): 42 to 60 s each on 16 vCPUs (AMD EPYC).", "rev-vdW-DF2 force constants of an adsorbate by finite differences in our DFT code (128 atoms): 550 s on 16 vCPUs (Intel Xeon)."]}